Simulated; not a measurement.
{"formula": "C8H2Br4S2", "space_group": "C2/c", "property": "effective masses", "method": {"name": "r²SCAN+rVV10 without spin–orbit coupling or phonons, as the bare bands' conductivity masses, averaged over each edge's carriers at 300 K", "program": "The DFT code and BoltzTraP2 26.3.1"}, "notes": ["A carrier's mass is the harmonic mean over directions.", "The distance to the next band is the least at one k-point, among the states within 0.1 eV of the edge.", "Values are capped at 50 mₑ. A heavier mass is only rough, and the interpolation's noise can make it far too light.", "Coordinates of k are in the reciprocal axes of the conventional cell.", "The remaining notes are on the crystal's structure and ground state.", "In a crystal of molecules, the gap in r²SCAN+rVV10 was typically 35 to 45% narrower than by G₀W₀ in our tests."], "caution": "Some of these results are doubtful; see the notes after them.", "values": {"electron_mass_mₑ": 1.6, "electron_masses_by_direction_mₑ": {"along c": 0.6, "along b": 7.7, "normal to the bc plane": 48}, "electron_density_of_states_mass_mₑ": 4.8, "effective_density_of_conduction_states_at_300_K_per_cm3": 2.6e+20, "conduction_bottom_at": "near k = (0, 0.46, 0)", "distance_to_the_next_conduction_band_eV": 0.15, "hole_mass_mₑ": 7.7, "hole_masses_by_direction_mₑ": {"along b": 2.8, "at 5° from [101]": 43, "at 11° from [10−1]": "over 50"}, "hole_density_of_states_mass_mₑ": 8.6, "effective_density_of_valence_states_at_300_K_per_cm3": 6.3e+20, "valence_top_at": "near k = (0.42, 0, −0.27)", "distance_to_the_next_valence_band_eV": 0.0}, "structure": {"cell": {"a": 16.839, "b": 3.904, "c": 18.753, "beta": 116.13}, "sites": [["C", "8f", 0.0298, 0.0882, 0.2918], ["C", "8f", 0.096, 0.1581, 0.4384], ["C", "8f", 0.1171, 0.0127, 0.8312], ["C", "8f", 0.1555, 0.0242, 0.4146], ["H", "8f", 0.2229, 0.0443, 0.9538], ["S", "8f", 0.0048, 0.2406, 0.1393], ["Br", "8f", 0.1156, 0.2465, 0.5426], ["Br", "8f", 0.1836, 0.2001, 0.7818]], "relaxed_in": "r²SCAN+rVV10", "starting_structure": "a measured one from the Crystallography Open Database"}, "ground_state": {"method": "r²SCAN+rVV10", "program": "dft", "energy_above_hull_meV_per_atom": 274, "magnetic_order": "none"}, "notes_on_the_results": {"notes": ["Holes, whose edge lies at a point near k = (0.42, 0, −0.27): 2.79 mₑ along b, 42.7 at 5° from [101] and 120 at 11° from [10−1], with a harmonic mean of 7.68. Their density-of-states mass, with all bands and valleys, is 8.60 mₑ. At the edge's own wavevector, the next band lies 0.03 eV lower. Among the states within 0.1 eV of the edge, that vertical distance falls to zero."], "on_the_method": {"known_error": "We have no test on crystals of molecules or on bands as narrow as its holes', whose masses depend strongly on the functional, and whose real carriers often hop as small polarons."}}, "run_times": {"this_property": ["r²SCAN+rVV10 single point with band energies, 6 runs (32 atoms, 24 k-points): from 6 s (bands at 2 k-points) to 32 s (bands at 320 k-points) on 16 vCPUs (AMD EPYC), summing to 2.2 min.", "BoltzTraP2, band interpolation and Boltzmann transport (32 atoms, 5 bands, 560 irreducible k-points): 6 s on 4 vCPUs (AMD EPYC).", "Together these used 36 vCPU-minutes."]}}